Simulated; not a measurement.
{"formula": "SrLa2Fe2O7", "space_group": "I4mm", "property": "refractive index and optical absorption", "method": {"name": "r²SCAN+U by independent particles, moved to HSE06's gap, without excitons, local fields, phonons or spin–orbit coupling", "program": "dft", "known_error": "We have no test on magnets, and in our tests on 54 other crystals with direct gaps over 1.2 eV, it missed the refractive index measured below the gap by 3% on average."}, "notes": ["In a magnet one shift for all transitions is crude, and those within an ion's own shell, which colour many such crystals, are missing. r²SCAN+U misplaces the f levels of La, so the transitions from or to them are unreliable.", "The onsets share the error of HSE06's gap. In our tests on 44 magnetic insulators of 3d metals, HSE06 missed the measured gap, mostly an edge of absorption, by 0.7 eV on average, and was usually too wide.", "The remaining notes are on the crystal's structure and ground state.", "In our tests on oxides, the gap in r²SCAN with a U missed measured ones by 0.5 eV on average, and was about as often too wide as too narrow.", "r²SCAN+U can choose the wrong magnetic order, or give one to a crystal that really has none."], "structure": {"cell": {"a": 3.905, "c": 20.406}, "sites": [["Sr", "2a", 0, 0, 0], ["La", "2a", 0, 0, 0.177], ["La", "2a", 0, 0, 0.3654], ["Fe", "2a", 0, 0, 0.5821], ["Fe", "2a", 0, 0, 0.7787], ["O", "2a", 0, 0, 0.4805], ["O", "2a", 0, 0, 0.683], ["O", "2a", 0, 0, 0.882], ["O", "4b", 0, 0.5, 0.0903], ["O", "4b", 0, 0.5, 0.2815]], "relaxed_in": "r²SCAN+U (U = 2.5 eV on Fe)", "starting_structure": "a calculated one from the Materials Project"}, "values": {"refractive_index_at_long_wavelengths": 2.17, "electronic_permittivity": 4.7, "refractive_index_at_589_nm": 2.24, "birefringence_at_long_wavelengths": 0.004, "birefringence_at_589_nm": 0.001, "abbe_number": 22, "onset_of_direct_absorption_at_1_per_μm_eV": 3.79, "onset_above_band_gap_eV": 0.14, "onset_of_direct_absorption_at_10_per_μm_eV": 3.99, "direct_absorption_at_589_nm_per_μm": 0, "efficiency_of_an_ideal_solar_cell_0.5_μm_thick_by_direct_absorption_percent": 0.3}, "ground_state": {"method": "r²SCAN+U", "program": "dft", "energy_above_hull_meV_per_atom": 31, "magnetic_order": "antiferromagnetic"}, "notes_on_the_results": {"notes": ["Every transition is moved up by 0.98 eV, which makes the least direct gap 3.70 eV, as in HSE06. The band gap in HSE06 is 3.64 eV, and without phonons nothing is absorbed between the two.", "The transition across r²SCAN+U's least direct gap is weak: its Kane energy 2|p|²/m is 0.02 eV, as a mean over polarisations (0.01 across c and 0.04 along c). Several states lie at each end, and the Kane energy is summed over those at one end. The first transition at that point whose mean Kane energy is 1 eV or more lies 1.48 eV higher.", "The polarisations' onsets lie close together: their spread, from where one reaches 1 per μm to where all do, is 0.02 eV.", "Up to 11 eV, the mean ε₂, smoothed, has peaks of 1.1 at 4.1 eV, 5.6 at 5.4 eV and 5.3 at 8.9 eV."]}, "run_times": {"this_property": ["HSE06 single point with band energies (24 atoms, 20 k-points, bands at 8 k-points, spin-polarised): 1.8 min on 16 vCPUs (AMD EPYC).", "r²SCAN+U single point with independent-particle optics, 2 runs (24 atoms, 128 k-points, spin-polarised): 2.1 min (1 k-point for the optics, 115 empty bands) and 26 min (147 empty bands) on 16 vCPUs (AMD EPYC).", "Together these used 8.1 vCPU-hours."]}}